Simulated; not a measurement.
{"formula": "Cu4GeP8", "space_group": "I4_1/a", "property": "relaxed structure and formation energy", "method": {"name": "r²SCAN", "program": "dft", "known_error": "On compounds other than oxides and halides in our tests, it missed measured formation enthalpies by 0.06 eV per atom and volumes by 1.6% on average. Its competing phases and elements may have used any of our builds. Put on one zero, their energies agreed within 0.13 meV per atom in nine of ten, but about one magnetic run in fifty ended in another state."}, "notes": ["A learned potential took the relaxation's first steps, and DFT finished it. No distortion of lower symmetry was looked for, except any that an order of spins or orbitals brings, so the crystal may be unstable against one.", "The hull is built from a list of measured and predicted phases of these elements, in the same method. Most of those were relaxed by a learned potential and then loosely by DFT, which in a few left the potential's cell as it was.", "In our tests the cohesive energies of 22 transition metals missed by 0.4 eV per atom on average, and a compound carries its elements' errors in proportion.", "A label such as P1 counts that element's sites, in the structure's order.", "The formation energy is relative to fcc Cu, diamond Ge and black P (measured enthalpies usually start from red P or else from white P, which lies higher).", "Our list of phases has no other structure of this formula, so none was compared.", "The gap in r²SCAN is typically 20 to 30% too narrow, by our tests."], "values": {"formation_energy_eV_per_atom": -0.147, "energy_above_hull_meV_per_atom": 14, "cohesive_energy_eV_per_atom": 3.73, "band_gap_eV": 1.37, "gap_is_direct": false, "least_direct_gap_eV": 1.57, "density_g_per_cm3": 4.44, "volume_Å3_per_atom": 16.52, "magnetic_order": "none", "dimensions_of_bonding": 3, "is_polar": false, "nearest_neighbours_Å": {"P–P": 2.18, "Cu–P": 2.27, "Ge–P": 2.32}, "neighbours": {"Cu": "4 P at 2.27 to 2.56 Å and 1 Cu at 2.47 Å [CuP₄ tetrahedron, uneven bonds, angles 98 to 120°; 1 more P at 3.11 Å]", "Ge": "4 P at 2.32 Å [GeP₄ tetrahedron, angles 103 to 113°]", "P1": "1 P at 2.18 Å, 3 Cu (1 at 2.31, 1 at 2.33 and 1 at 2.56 Å) and 1 Ge at 2.32 Å", "P2": "3 P (1 at 2.18 and 2 at 2.23 Å) and 1 Cu at 2.27 Å"}, "shortest_distances_of_other_pairs_Å": {"Cu–Ge": 3.53}, "lowest_mixture_of_other_formulas": [{"formula": "CuP2", "space_group": "P2_1/c", "share_of_atoms": 0.731, "formation_energy_eV_per_atom": -0.169, "structure_is_from": "the Materials Project"}, {"formula": "CuGe2P3", "space_group": "Cc", "share_of_atoms": 0.231, "formation_energy_eV_per_atom": -0.142, "structure_is_from": "Alexandria"}, {"formula": "Cu2P", "space_group": "Fm-3m", "share_of_atoms": 0.038, "formation_energy_eV_per_atom": -0.123, "structure_is_from": "Alexandria"}], "energy_above_that_mixture_meV_per_atom": 14}, "structure": {"origin_choice": 2, "cell": {"a": 12.269, "c": 5.708}, "sites": [["Cu", "16f", 0.0112, 0.0456, 0.6911], ["Ge", "4a", 0, 0.25, 0.125], ["P", "16f", 0.0914, 0.1333, 0.3782], ["P", "16f", 0.1536, 0.478, 0.1022]], "relaxed_in": "r²SCAN", "before_relaxation": {"source": "a guess, made by putting other elements into another crystal's structure, and relaxing or resizing it with learned potentials", "space_group": "I4_1/a", "origin_choice": 2, "cell": {"a": 12.271, "c": 5.703}, "sites": [["Cu", "16f", 0.0122, 0.046, 0.6907], ["Ge", "4a", 0, 0.25, 0.125], ["P", "16f", 0.0921, 0.1344, 0.3809], ["P", "16f", 0.1531, 0.4785, 0.1004]]}}, "notes_on_the_results": {"notes": ["Through its 4 P, Cu shares an edge with 1 Cu, and corners with 4 Cu (Cu–P–Cu 103 to 159°) and 3 Ge. Through its 4 P, Ge shares corners with 12 Cu.", "The relaxed crystal is itself among the listed phases, one built by analogy with a form of Cu₄SiP₈.", "No moments survive from a start with parallel spins.", "The band gap is indirect, from a point near k = (0.92, 0, 0.23) to a point near k = (0, 0, 0.37). The least direct gap lies at a point near k = (0.63, 0.04, 0.05). Here k is in the reciprocal axes of the conventional cell."]}, "run_times": {"relaxation_and_ground_state": ["The learned potential PET-MAD, first guess at the structure, which DFT may not use (26 atoms): 15 s on 4 vCPUs (AMD EPYC).", "r²SCAN single point, 2 runs (26 atoms): 16 s (81 k-points) and 20 s (24 k-points, spin-polarised) on 4 vCPUs (AMD EPYC).", "r²SCAN relaxation (26 atoms, 24 k-points, 6 steps): 14 s on 16 vCPUs (Intel Xeon).", "r²SCAN single point with band energies, 4 runs (26 atoms, 24 k-points): from 9 s (bands at 45 k-points) to 21 s (bands at 30 k-points) on 16 vCPUs, summing to 60 s.", "Together these used 23 vCPU-minutes."]}}